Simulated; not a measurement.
{"formula": "Ag6RhF8", "space_group": "R-3m", "property": "optical response and colour of a metal", "method": {"name": "r²SCAN", "program": "dft", "known_error": "In our tests on 21 metals, its reflectance near 633 nm missed the measured one by 4 percentage points in the median, but by 19 to 28 in copper, TiN and AuAl₂, and in an earlier test by 38 in VN."}, "notes": ["The spectrum is that of independent particles, without local fields or spin–orbit coupling. The free electrons' damping isn't calculated, but taken as 0.1 eV. The transitions between bands are smeared by 0.1 eV, and their lifetimes, which would smooth peaks and dips, are left out.", "A reflectance is a flat surface's at normal incidence, and the colour is that of its mirror reflection in daylight. They and ε are means over polarisations. The film is free-standing and has that mean ε, and the sunlight is AM1.5G. The sphere is far smaller than the wavelength, and a value for a range is a mean over photon energy. The dip is the lowest clear local minimum from 390 to 750 nm, and its place is only rough.", "r²SCAN puts the filled d bands of Ag too high, so any transitions from them begin too low, in a true metal by some tenths of an eV. Correlation, which makes the electrons of a narrow d band heavier, is left out, so the real plasma energies are probably lower.", "The lowest plasmon is taken as the first energy at which ε₁ rises through zero with an ε₂ under 2, or under 5 if that zero is sharp. The strongest peak of energy loss can lie far higher."], "structure": {"cell": {"a": 6.937, "c": 15.284}, "sites": [["Ag", "18h", 0.1464, 0.8536, 0.4298], ["Rh", "3a", 0, 0, 0], ["F", "6c", 0, 0, 0.3158], ["F", "18h", 0.1276, 0.8724, 0.9199]], "relaxed_in": "r²SCAN", "starting_structure": "a calculated one from the Alexandria database"}, "values": {"unscreened_plasma_energy_of_free_electrons_eV": 1.69, "least_unscreened_plasma_energy_over_polarisations_eV": 1.41, "polarisation_of_plasmon_and_onset": "across c", "lowest_plasmon_eV": 1.05, "interband_onset_eV": 0.45, "width_of_clear_window_above_plasmon_eV": 0.48, "reflectance_percent": {"450 nm": 13, "550 nm": 12, "633 nm": 12, "650 nm": 12}, "permittivity_at_633_nm": {"ε1": 3.5, "ε2": 1.8}, "dip_in_reflectance": {"wavelength_nm": 400, "reflectance_percent": 11}, "interband_ε2": {"0.5 eV": 2.0, "0.75 eV": 6.2, "1 eV": 0.52, "1.25 eV": 0.02, "1.5 eV": 1.2, "2 eV": 1.8, "3 eV": 1.9, "5 eV": 2.6}, "colour_CIELAB": {"L*": 43, "a*": 3, "b*": 0, "C*": 3}, "sunlight_absorbed_by_an_opaque_piece_percent": 83, "daylight_through_a_10_nm_film_percent": 80, "width_of_hyperbolic_range_eV": 0.07, "absorption_of_a_small_sphere_in_water_um2_per_um3": {"400 to 700 nm": 9.1, "700 to 1350 nm": 5.1}, "mean_interband_ε2_from_800_to_2500_nm": 2.1}, "ground_state": {"method": "r²SCAN", "program": "dft", "energy_above_hull_meV_per_atom": 77, "magnetic_order": "none"}, "notes_on_the_results": {"notes": ["The free electrons' plasma energy is 1.69 eV (1.8 across c and 1.4 along c). The plasmon is given for light polarised across c, where the crystal conducts best. That polarisation's ε₁ first rises through zero at 0.58 eV, but with an ε₂ of 5.9 that is too damped to count as a plasmon. The lowest zero that is sharp, or has little loss, is the plasmon at 1.05 eV. By axis, the lowest plasmons are: 1.05 eV (a zero at 0.58 eV is too damped) across c and none under 8 eV (a zero at 0.47 eV is too damped) along c.", "Up to 8 eV, the mean ε₂ of the transitions between bands has 5 peaks, of which the lowest in energy and the most prominent are 6.4 at 0.7 eV, 3.7 at 1.7 eV, 3.1 at 4.2 eV and 3.8 at 7.0 eV. For light polarised across c, the ε₂ of the transitions between bands first reaches 1 at 0.45 eV. It stays under 1 from the plasmon up to 1.54 eV, which is a clear window of 0.48 eV.", "Between 0.5 and 5 eV, a small sphere of it in water absorbs with its most prominent peak at 0.93 eV, where its cross-section for each volume is 26 μm² per μm³ and ε is −2.5 + 2.2i for the polarisation that absorbs most. The sphere's plasmon needs ε₁ near −3.5 and a small ε₂.", "From 0.92 eV to 0.99 eV the crystal is hyperbolic: ε₁ is negative for one polarisation and positive for another, and in both larger in size than ε₂. The loss matters least at 0.96 eV, where ε is −1.8 + 1.5i across c and 1.8 + 0.62i along c. Its lower end is set by the positive ε₁, and just beyond it ε is 1.0 + 1.2i along c. Its upper end is set by the negative ε₁, and just beyond it ε is −0.95 + 1.0i across c.", "The remaining notes are on the crystal's structure and ground state.", "The ground state's Fermi level lies about 0.3 eV below a gap of about 1.4 eV, with 1 hole between them for every 15 atoms."]}, "run_times": {"this_property": ["r²SCAN single point with independent-particle optics (15 atoms, 7×7×7 k-mesh, 165 bands, k·p interpolation between the k-points): 3.0 min on 4 vCPUs (Intel Xeon)."]}}